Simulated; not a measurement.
{"formula": "KTlNiF6", "space_group": "P-31c", "property": "refractive index and optical absorption", "method": {"name": "r²SCAN+U by independent particles, moved to HSE06's gap, without excitons, local fields, phonons or spin–orbit coupling", "program": "dft", "known_error": "We have no test on magnets, and in our tests on 54 other crystals with direct gaps over 1.2 eV, it missed the refractive index measured below the gap by 3% on average."}, "notes": ["In a magnet one shift for all transitions is crude, and those within an ion's own shell, which colour many such crystals, are missing. If p, d or f levels of Tl form a band edge, spin–orbit coupling mixes them, which can brighten a weak or forbidden transition, though not one that parity forbids, and can shrink the spread between polarisations.", "The onsets share the error of HSE06's gap. In our tests on 44 magnetic insulators of 3d metals, HSE06 missed the measured gap, mostly an edge of absorption, by 0.7 eV on average, and was usually too wide.", "The remaining notes are on the crystal's structure and ground state.", "In our tests on five chlorides and bromides, the gap in r²SCAN with a U was up to 1.5 eV too narrow. We have tested no fluoride, whose gap may be several eV too narrow.", "r²SCAN+U can choose the wrong magnetic order, or give one to a crystal that really has none."], "caution": "The crystal's structure or ground state is in some doubt; see the notes after the results.", "values": {"refractive_index_at_long_wavelengths": 1.5, "electronic_permittivity": 2.25, "refractive_index_at_589_nm": 1.52, "refractive_index_at_589_nm_by_polarisation": {"across c": 1.54, "along c": 1.48}, "birefringence_at_long_wavelengths": 0.048, "birefringence_at_589_nm": 0.054, "abbe_number": 39, "onset_of_direct_absorption_at_1_per_μm_eV": 4.4, "onset_above_band_gap_eV": 0.42, "onset_of_direct_absorption_at_10_per_μm_eV": 6.07, "direct_absorption_at_589_nm_per_μm": 0, "efficiency_of_an_ideal_solar_cell_0.5_μm_thick_by_direct_absorption_percent": 0.0}, "structure": {"cell": {"a": 5.591, "c": 11.171}, "sites": [["K", "2b", 0, 0, 0], ["Tl", "2c", "1/3", "2/3", 0.25], ["Ni", "2d", "2/3", "1/3", 0.25], ["F", "12i", 0.0226, 0.3811, 0.6497]], "relaxed_in": "r²SCAN+U (U = 2.4 eV on Ni)", "starting_structure": "a calculated one from the Alexandria database"}, "ground_state": {"method": "r²SCAN+U", "program": "dft", "energy_above_hull_meV_per_atom": 38, "magnetic_order": "ferromagnetic", "kind_of_order_is_decided_in_this_method": false}, "notes_on_the_results": {"notes": ["Every transition is moved up by 0.87 eV, which makes the least direct gap 4.05 eV, as in HSE06. The band gap in HSE06 is 3.97 eV, and without a phonon or the flip of a spin nothing is absorbed between the two.", "The transition across r²SCAN+U's least direct gap, at Γ, is weak: its Kane energy 2|p|²/m is 0.02 eV, as a mean over polarisations (0.03 across c and 0.00 along c). That is summed over the 4 transitions within about 0.03 eV of the lowest. The first transition at that point whose mean Kane energy is 1 eV or more lies 1.71 eV higher.", "Direct absorption that is under 1 per μm, but can still matter in a thick piece, begins at the least direct gap of 4.05 eV.", "Some polarisation reaches 1 per μm at 4.34 eV, and at 5.74 eV all of them do, a spread of 1.40 eV. By axis, it is first reached at 4.34 eV across c and 5.74 eV along c. In between, the strongest absorption falls back to 2.0 per μm, at 5.20 eV.", "Up to 11 eV, the mean ε₂, smoothed by 0.1 eV, has 5 peaks, of which the lowest in energy and the most prominent are 0.41 at 4.8 eV, 2.1 at 6.9 eV, 2.1 at 8.2 eV and 1.1 at 9.3 eV.", "The remaining notes are on the crystal's structure and ground state.", "The magnetic order is undecided, since the lowest states are too close to rank with confidence."]}, "run_times": {"this_property": ["HSE06 single point (18 atoms, 32 k-points, spin-polarised): 57 s on 16 vCPUs (Intel Xeon).", "r²SCAN+U single point with independent-particle optics (18 atoms, 196 k-points, 156 bands, k·p interpolation between the k-points, spin-polarised): 36 s on 16 vCPUs (AMD EPYC).", "r²SCAN+U single point with independent-particle optics (18 atoms, 196 k-points, 1 k-point for the optics, 41 empty bands, spin-polarised): 30 s on 16 vCPUs (AMD EPYC).", "Together these used 33 vCPU-minutes."]}}